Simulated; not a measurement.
{"formula": "Li2Pd3B", "space_group": "P4_332", "property": "the elastic constants, and the bulk, shear and Young's moduli, in a hybrid", "method": {"name": "small strains in a hybrid, starting from the crystal as relaxed in r²SCAN0", "program": "dft", "run_in": "r²SCAN0", "as_run": ["There are no elastic constants in r²SCAN0. A strained cell's energy doesn't fit a stress that is linear in the strain, as happens near an instability. That was in r²SCAN at the hybrid's lattice, where the cells are first relaxed, so none was run in the hybrid."], "in_general": "The crystal is strained slightly along each independent direction, in the hybrid that relaxed it and its own magnetic order. Each cell's atoms are relaxed on a coarse k-mesh, and r²SCAN's change of stress on a fine one corrects for that, except in a magnetic or correlated insulator, or where a strain nearly closes r²SCAN's gap. The moduli are Hill's means at 0 K. The DFT code relaxes the crystal and each strained cell's atoms, and gives the stresses. Our own scripts combine them and fit the constants."}, "values": {"bulk_modulus_in_GPa": null, "shear_modulus_in_GPa": null, "Young's_modulus_in_GPa": null}, "structure": {"cell": {"a": 6.745}, "sites": [["Li", "8c", 0.4454, 0.4454, 0.4454], ["Pd", "12d", 0.125, 0.6947, 0.5553], ["B", "4a", 0.125, 0.125, 0.125]], "relaxed_in": "r²SCAN0", "starting_structure": "a measured one from the Crystallography Open Database"}, "notes_on_the_results": {"notes": ["There are no elastic constants in r²SCAN0. A strained cell's energy doesn't fit a stress that is linear in the strain, as happens near an instability. That was in r²SCAN at the hybrid's lattice, where the cells are first relaxed, so none was run in the hybrid."]}, "run_times": {"this_calculation": ["r²SCAN relaxation in a fixed cell for the elastic constants, 3 runs (24 atoms, 9×9×9 k-mesh): from 55 s (3 steps) to 9.2 min (10 steps) on 16 vCPUs (AMD EPYC), summing to 17 min."]}}